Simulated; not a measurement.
{"formula": "CsMnGaF6", "space_group": "Imma", "property": "altermagnetism and spin splitting", "method": {"name": "r²SCAN+U (U = 1.7 eV on Mn)", "program": "dft", "known_error": "Its classing of a given order agreed with a second analysis for all 137 antiferromagnets in our tests, and r²SCAN overstated the largest splitting by 40% in the one metal that we set against photoemission (Yang et al., arXiv:2405.12575)."}, "notes": ["These values belong to the calculated collinear order, which may well not be the real one, and another order would have others.", "The remaining notes are on the crystal's structure and ground state.", "In our tests on five chlorides and bromides, the gap in r²SCAN with a U was up to 1.5 eV too narrow. We have tested no fluoride, whose gap may be several eV too narrow.", "r²SCAN+U can choose the wrong magnetic order, or give one to a crystal that really has none."], "caution": "Some of these results are doubtful; see the notes after them.", "structure": {"cell": {"a": 7.428, "b": 7.467, "c": 10.44}, "sites": [["Cs", "4e", 0, 0.25, 0.6196], ["Mn", "4a", 0, 0, 0], ["Ga", "4c", 0.25, 0.25, 0.25], ["F", "4e", 0, 0.25, 0.2966], ["F", "4e", 0, 0.25, 0.9143], ["F", "16j", 0.214, 0.0715, 0.1266]], "relaxed_in": "r²SCAN+U (U = 1.7 eV on Mn)", "starting_structure": "a calculated one from the Alexandria database"}, "values": {"is_altermagnet": true, "largest_spin_moment_within_a_sphere_μB": 4.22, "wave_type": "d", "mean_splitting_in_the_top_1_eV_of_filled_states_eV": 0.011, "mean_splitting_in_the_bottom_1_eV_of_empty_states_eV": 0.007, "largest_splitting_in_those_filled_states_eV": 0.054, "is_clearly_below_other_sorts_of_order": false, "best_other_order_less_best_altermagnet_meV_per_magnetic_atom": 0.2}, "ground_state": {"method": "r²SCAN+U", "program": "dft", "energy_above_hull_meV_per_atom": 7, "magnetic_order": "antiferromagnetic"}, "notes_on_the_results": {"notes": ["In the calculated order, spins are opposed in all of the Mn–Mn pairs at 3.73 Å. The real crystal's pattern can be another.", "It is an altermagnet, of d-wave type. No translation or inversion takes one spin's atoms to the other's, but a twofold rotation does. So the two spins' bands are split, with a sign that changes across two surfaces through Γ. Of the orders that were searched, the best that isn't an altermagnet lies within 0.5 meV per Mn of it, which is too close to rank. That compares the best order of each sort on the structure and k-points of the search's rougher runs, and so leaves out what each gains by relaxing. An order that alternates from cell to cell is no altermagnet. For each of the 4 distinct ways to double the cell, the one that is most like this order was also run, with no atom moved from this order's own relaxed structure. The lowest of those, which alternates across the (101) planes, lies within 0.5 meV per Mn of it, which is too close to rank. The energy that is given for the best other order counts the lowest of the doubled cells too.", "The splittings leave out spin–orbit coupling, and are between each band and the same band of the other spin at its k-point. A mean splitting is over a mesh of 251 k-points that is skewed to keep off the planes where symmetry allows no splitting. The largest splitting found in the top 1 eV of the filled states is 0.054 eV, between −0.47 and −0.42 eV from the valence top, at the zone-boundary point k = (0, 0.5, 0.5). Bands are paired in order of energy, which understates a splitting where they cross. Here k is in the reciprocal axes of the conventional cell.", "The remaining notes are on the crystal's structure and ground state.", "The crystal lies 7 meV per atom above another structure of this formula, one built by analogy with a form of CsAgGaF₆, in space group Pnma."]}, "run_times": {"this_property": ["r²SCAN+U single point with band energies (18 atoms, 5×5×5 k-mesh, bands at 125 k-points, spin-polarised): 24 s on 16 vCPUs (Intel Xeon).", "r²SCAN+U single point, 5 runs (spin-polarised): from 12 s (18 atoms, 4×4×4 k-mesh) to 26 s (36 atoms, 32 k-points) on 16 vCPUs (Intel Xeon), summing to 89 s.", "Together these used 30 vCPU-minutes."]}}